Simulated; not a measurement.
{"formula": "Cs2ReBr6", "space_group": "Fm-3m", "property": "refractive index and optical absorption", "method": {"name": "r²SCAN+rVV10 by independent particles, moved to HSE06's gap, without excitons, local fields, phonons or spin–orbit coupling", "program": "dft", "known_error": "We have no test on magnets, and in our tests on 54 other crystals with direct gaps over 1.2 eV, it missed the refractive index measured below the gap by 3% on average."}, "notes": ["In a magnet one shift for all transitions is crude, and those within an ion's own shell, which colour many such crystals, are missing. Its magnetic order, with its orbitals, has less symmetry than the given structure, and so adds to any difference between polarisations. Domains, or warmth, would average that part out. If p, d or f levels of Re form a band edge, spin–orbit coupling mixes them, which can brighten a weak or forbidden transition, though not one that parity forbids.", "Spin–orbit coupling, which is left out, may change the gap and this spectrum.", "The onsets share the error of HSE06's gap. In our one test on a magnet of a 4d or 5d metal HSE06's gap was about 2 eV wider than the measured one, and in 44 magnetic insulators of 3d metals it missed by 0.7 eV on average.", "The remaining notes are on the crystal's structure and ground state.", "Without a U, the gap in r²SCAN+rVV10 of a compound with moments on an open d shell can be several times too narrow.", "The magnetic orders were compared without spin–orbit coupling, which is strong on Re, and can change which is lowest.", "r²SCAN+rVV10 can choose the wrong magnetic order, or give one to a crystal that really has none."], "caution": "Some of these results are doubtful; see the notes after them.", "values": {"refractive_index_at_long_wavelengths": 1.97, "electronic_permittivity": 3.87, "refractive_index_at_589_nm": 2.05, "abbe_number": 13, "onset_of_direct_absorption_at_1_per_μm_eV": 3.07, "onset_above_band_gap_eV": 0.35, "onset_of_direct_absorption_at_10_per_μm_eV": 3.13, "direct_absorption_at_589_nm_per_μm": 0, "efficiency_of_an_ideal_solar_cell_0.5_μm_thick_by_direct_absorption_percent": 2.4}, "structure": {"cell": {"a": 10.636}, "sites": [["Cs", "8c", 0.25, 0.25, 0.25], ["Re", "4a", 0, 0, 0], ["Br", "24e", 0.2373, 0, 0]], "relaxed_in": "r²SCAN+rVV10", "starting_structure": "a calculated one, made by putting other elements into a structure from the Materials Project or the Crystallography Open Database and relaxing it with the learned potential PET-OMat"}, "ground_state": {"method": "r²SCAN+rVV10", "program": "dft", "energy_above_hull_meV_per_atom": 0, "magnetic_order": "antiferromagnetic"}, "notes_on_the_results": {"notes": ["Every transition is moved up by 0.98 eV, which makes the least direct gap 2.87 eV, as in HSE06. The band gap in HSE06 is 2.71 eV, and without phonons nothing is absorbed between the two.", "The transition across r²SCAN+rVV10's least direct gap is forbidden or nearly so: its Kane energy 2|p|²/m is under 0.01 eV. The first transition at that point whose mean Kane energy is 1 eV or more lies 0.97 eV higher.", "The polarisations' onsets lie close together: their spread, from where one reaches 1 per μm to where all do, is 0.01 eV.", "Up to 10 eV, the mean ε₂, smoothed by 0.1 eV, has 8 peaks, of which the lowest in energy and the most prominent are 1.2 at 3.2 eV, 3.2 at 4.0 eV, 3.0 at 5.9 eV and 3.3 at 6.9 eV.", "Sunlight (AM1.5G) offers 3.9 mA/cm² above the band gap of 2.71 eV, of which a film 500 nm thick on a mirror, with no reflection at its front, absorbs 1.1 by direct transitions. With only the radiative loss of a perfect absorber with that gap, a film's efficiency would be 2.4%.", "The order of its spins splits polarisations that the given structure makes alike, so the spread of the onsets is unsure, and the birefringence may owe something to that order."]}, "run_times": {"this_property": ["HSE06 single point with band energies (18 atoms, 18 k-points, bands at 6 k-points, spin-polarised): 86 s on 16 vCPUs (Intel Xeon).", "r²SCAN+rVV10 single point with independent-particle optics (18 atoms, 64 k-points, 189 bands, k·p interpolation between the k-points, spin-polarised): 72 s on 16 vCPUs (Intel Xeon).", "r²SCAN+rVV10 single point with independent-particle optics (18 atoms, 64 k-points, 1 k-point for the optics, 46 empty bands, spin-polarised): 56 s on 16 vCPUs (Intel Xeon).", "Together these used 57 vCPU-minutes."]}}